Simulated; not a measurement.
{"formula": "NbCl4", "space_group": "C2/m", "property": "refractive index and optical absorption", "method": {"name": "r²SCAN+rVV10 by independent particles, moved to HSE06's gap, without excitons, local fields, phonons or spin–orbit coupling", "program": "dft", "known_error": "In our tests on 54 crystals with direct gaps over 1.2 eV, it missed the refractive index measured below the gap by 3% on average, while Abbe numbers were about a quarter too high, and absorption near the edge was often only half the measured."}, "notes": ["Local fields would lower the index and the absorption most for light polarised perpendicular to its chains.", "The onsets share the error of HSE06's gap. We have no test on such crystals, and in our tests on other compounds of early transition metals HSE06 was usually wider than the measured gap, mostly an edge of absorption, by 0.4 to 1.0 eV.", "The remaining notes are on the crystal's structure and ground state.", "The gap of a halide in r²SCAN+rVV10 is typically 25 to 35% too narrow, by our tests."], "caution": "Some of these results are doubtful; see the notes after them.", "values": {"refractive_index_at_long_wavelengths": 2.24, "electronic_permittivity": 5.0, "refractive_index_at_589_nm": 2.41, "refractive_index_at_589_nm_by_polarisation": {"nearly perpendicular to the bc plane": 2.07, "at 5° from c": 2.52, "along b": 2.62}, "birefringence_at_long_wavelengths": 0.37, "birefringence_at_589_nm": 0.551, "abbe_number": null, "onset_of_direct_absorption_at_1_per_μm_eV": 2.63, "onset_above_band_gap_eV": 0.61, "onset_of_direct_absorption_at_10_per_μm_eV": 3.48, "direct_absorption_at_589_nm_per_μm": 0.38, "efficiency_of_an_ideal_solar_cell_0.5_μm_thick_by_direct_absorption_percent": 8.5}, "structure": {"cell": {"a": 11.724, "b": 6.801, "c": 8.185, "beta": 131.88}, "sites": [["Nb", "4g", 0, 0.2194, 0], ["Cl", "4i", 0.2175, 0, 0.1807], ["Cl", "4i", 0.3099, 0, 0.8416], ["Cl", "8j", 0.0308, 0.2448, 0.3087]], "relaxed_in": "r²SCAN+rVV10", "starting_structure": "a measured one from the Crystallography Open Database"}, "ground_state": {"method": "r²SCAN+rVV10", "program": "dft", "energy_above_hull_meV_per_atom": 0, "magnetic_order": "none"}, "notes_on_the_results": {"notes": ["Every transition is moved up by 0.79 eV, which makes the least direct gap 2.05 eV, as in HSE06. The band gap in HSE06 is 2.02 eV, and without phonons nothing is absorbed between the two.", "The transition across r²SCAN+rVV10's least direct gap, at Γ, is weak: its Kane energy 2|p|²/m is 0.01 eV, as a mean over polarisations. The first transition at that point whose mean Kane energy is 1 eV or more lies 1.66 eV higher.", "Direct absorption that is under 1 per μm, but can still matter in a thick piece, begins at the least direct gap of 2.05 eV.", "Some polarisation reaches 1 per μm at 2.10 eV, and each has done so by 2.65 eV. But they don't all reach it at once until 3.52 eV.", "Up to 9 eV, the mean ε₂, smoothed, has peaks of 11 at 3.6 eV, 9.9 at 4.4 eV and 6.4 at 7.6 eV.", "Light of 589 nm lies above the direct gap, so the index there is the real part of a complex one, which we haven't tested and which can change fast with the wavelength. The mean index rises by 0.1809 from 656 to 486 nm, for an Abbe number of 7.8, which doesn't count, since the crystal absorbs at or near those wavelengths.", "Sunlight (AM1.5G) offers 14.0 mA/cm² above the band gap of 2.02 eV, of which a film 500 nm thick on a mirror, with no reflection at its front, absorbs 5.4. With only the radiative loss of a perfect absorber with that gap, a film's efficiency would be 8.5%."]}, "run_times": {"this_property": ["HSE06 single point with band energies (10 atoms, 4×4×4 k-mesh, bands at 1 k-point): 26 s on 16 vCPUs (AMD EPYC).", "r²SCAN+rVV10 single point with independent-particle optics, 2 runs (10 atoms, 4×4×4 k-mesh): 24 s (1 k-point for the optics, 26 empty bands) and 7.1 min (55 empty bands) on 4 vCPUs (AMD EPYC).", "Together these used 37 vCPU-minutes."]}}